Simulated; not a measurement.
{"formula": "Rb2KRhH6", "space_group": "Fm-3m", "property": "electric field gradients and quadrupole couplings", "method": {"name": "r²SCAN", "program": "dft", "known_error": "In our tests on 74 crystals, 83 quadrupole couplings of various elements lay typically 10% from the measured ones, and within 25% four times in five, though small ones can be far off."}, "notes": ["The gradients are for atoms at rest. Vzz is the tensor's principal value of largest size. A coupling is the size of eQVzz/h, for the isotope's tabulated quadrupole moment Q (Stone, IAEA, INDC(NDS)-0833, 2021).", "Our tests had no ²H.", "The remaining notes are on the crystal's structure and ground state.", "The gap in r²SCAN is typically 20 to 30% too narrow, by our tests."], "values": {"sites": {"Rb": {"Vzz_1e21_V_per_m2": 0.0}, "K": {"Vzz_1e21_V_per_m2": 0.0}, "Rh": {"Vzz_1e21_V_per_m2": 0.0}, "H": {"Vzz_1e21_V_per_m2": 1.14, "asymmetry": 0.0, "Vzz_axis": "along ⟨100⟩ (towards a neighbouring Rh)", "isotope": "2H", "quadrupole_coupling_size_MHz": 0.079, "highest_NQR_line_MHz": 0.059}}}, "structure": {"cell": {"a": 8.55}, "sites": [["Rb", "8c", 0.25, 0.25, 0.25], ["K", "4a", 0, 0, 0], ["Rh", "4b", 0.5, 0.5, 0.5], ["H", "24e", 0.3047, 0, 0]], "relaxed_in": "r²SCAN", "starting_structure": "a calculated one from the Alexandria database"}, "ground_state": {"method": "r²SCAN", "program": "dft", "energy_above_hull_meV_per_atom": 0, "magnetic_order": "none"}, "notes_on_the_results": {"notes": ["Among the atoms of H, Vzz lies along 3 different directions."]}, "run_times": {"this_property": ["r²SCAN single point with electric field gradients (10 atoms, 6×6×6 k-mesh): 6 s on 4 vCPUs (Intel Xeon)."]}}